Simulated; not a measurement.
{"formula": "Ba6PdCu", "space_group": "P-31c", "property": "orbital make-up of the electronic states", "method": {"name": "r²SCAN, with Löwdin's projections of the states", "program": "our DFT code", "known_error": "In our tests on 61 crystals, our DFT code and VASP agreed within 0.05 eV on a centre and 1 point on a share nine times in ten, but another choice of orbitals often changes a share by 10 to 60% of itself, and typically moves a centre by 0.1 eV, or by 0.3 for an early metal's d and 0.7 for a metal's p."}, "notes": ["Our DFT code projects the states on free atoms' orbitals, made orthogonal by Löwdin's method, and our own script averages over energy, so counts and shares are approximate.", "The remaining notes are on the crystal's structure and ground state.", "r²SCAN can give a metal moments that are too large, or that the real one lacks, and can choose the wrong order."], "caution": "Some of these results are doubtful; see the notes after them.", "values": {"filled_shells": null, "shares_at_the_fermi_level_percent": null}, "structure": {"cell": {"a": 7.938, "c": 15.184}, "sites": [["Ba", "12i", 0.0058, 0.3288, 0.123], ["Pd", "2b", 0, 0, 0], ["Cu", "2c", "1/3", "2/3", 0.25]], "relaxed_in": "r²SCAN", "starting_structure": "a calculated one from the Alexandria database"}, "ground_state": {"method": "r²SCAN", "program": "our DFT code", "energy_above_hull_meV_per_atom": 30, "magnetic_order": "ferromagnetic", "kind_of_order_is_decided_in_this_method": false}, "notes_on_the_results": {"notes": ["A run for this analysis departs from the ground state's: a moment differs by 0.40 μB. So one of the two isn't converged, or they are in different states. For that reason its figures, which follow, don't count as the crystal's values. Filled states per atom, of the shells that this analysis covers, with their centre, and in brackets their mean energies around the 10% and the 90% mark: Ba 5p, 6.0 electrons at −14.59 eV (−14.76 to −14.46); Pd 4d, 9.7 electrons at −3.00 eV (−3.09 to −2.85); Cu 3d, 9.9 electrons at −2.97 eV (−3.04 to −2.89). Energies are from the Fermi level, and states are counted down to −12 eV, or −17 for Ba 5p. A shell may have gaps between its marks, and a little weight in a distant band can pull either one far out.", "A run for this analysis departs from the ground state's: a moment differs by 0.40 μB. So one of the two isn't converged, or they are in different states. For that reason its figures, which follow, don't count as the crystal's values. States at the Fermi level, per eV and per atom of each element: Ba 5d 0.753, Pd 4d 0.039 and Cu 3d 0.034. So the states there are 79% Ba 5d, 1% Pd 4d, 1% Cu 3d and 19% in other orbitals. The d shell of Ba is wide enough to take in part of its neighbours' states, so its share can be too high. All the states, of both spins, per eV and atom: 0.712 at the Fermi level. Below it they average 0.855 over 0.3 eV and 0.752 over 1.5 eV, and above it 0.945 and 1.665. Within 1.5 eV of the Fermi level, and averaged over about 0.1 eV, that density is highest (2.70) at +0.75 eV, and stays above half of that from +0.43 to +1.43 eV. Unaveraged, it is under 0.002, as in a gap or a very light band, from about −1.84 to −1.49 eV.", "The remaining notes are on the crystal's structure and ground state.", "The magnetic order is undecided, since no order with opposed spins was tried."]}, "run_times": {"this_property": ["Our DFT code, r²SCAN single point with density of states, 8 runs (16 atoms, 500-point k-mesh for the density of states, spin-polarised): from 2.5 min (75 k-points) to 7.8 min (256 k-points) on 16 vCPUs, summing to 38 min.", "Of these, the runs added for the analysis of the shells (methods run: r²SCAN) used 5.2 vCPU-hours.", "Of these, the runs added for the analysis of the Fermi level (methods run: r²SCAN) used 5.0 vCPU-hours.", "A calculation may also rest on runs that weren't added for it."]}}